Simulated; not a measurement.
{"formula": "Li2SnSe3", "space_group": "Cc", "property": "surface energy and band edges", "of": {"face": "(1 1 -1)", "terminations": ["half a plane of Se, with 2 Li at 0.48 Å beneath it as cut", "half a plane of Se, with Sn at 1.36 Å beneath it as cut"]}, "method": {"name": "r²SCAN+rVV10 on a slab, with HSE06 for the band edges that are marked so", "program": "dft", "known_error": "In our tests on ten faces, ionisation energies were on average 0.4 eV off in HSE06 and 0.8 in r²SCAN, and up to 1.1 and 1.7 too low (MgO), and seven faces' affinities 0.3 and 0.4 eV off on average, and up to 0.9 and 1.2; the surface energy is untested."}, "notes": ["The band edges are the crystal's own, and leave out the face's states in the gap, which either side may hold.", "The cut leaves half of one plane on each side, and a face that ends in a whole plane can have very different values.", "The cut breaks 8.7 Li–Se (2.49 to 2.67 Å) and 1.7 Sn–Se (2.62 Å) bonds per nm², for the two new faces together.", "The slab's two sides differ, so its energy and stress are their means, and any pair of numbers is in the order of the terminations.", "The slab is bare and stoichiometric. A learned potential (PET-OMat) chose its cut and starting positions, from which r²SCAN+rVV10 relaxed it, with its middle held. A reconstruction may have been missed.", "The values leave out spin–orbit coupling.", "The remaining notes are on the crystal's structure and ground state.", "The gap in r²SCAN+rVV10 is typically 20 to 30% too narrow, by our tests."], "caution": "Some of these results are doubtful; see the notes after them.", "values": {"mean_surface_energy_J_per_m2": 0.53, "ionisation_energy_eV": [5.75, 6.83], "electron_affinity_eV": [4.07, 5.14], "ionisation_energy_hse06_eV": [6.09, 7.16], "electron_affinity_hse06_eV": [3.89, 4.95], "filled_surface_states_above_valence_top_eV": 0.64, "mean_tensile_surface_stress_averaged_over_directions_N_per_m": 0.0, "outer_atoms_move_out_from_slab_middle_A": [{"Se": 0.11}, {"Se": 0.09}]}, "structure": {"cell": {"a": 12.522, "b": 7.21, "c": 7.826, "beta": 120.98}, "sites": [["Li", "4a", 0, 0.0658, 0], ["Li", "4a", 0.1739, 0.4123, 0.5264], ["Sn", "4a", 0.3172, 0.0852, -0.0068], ["Se", "4a", 0.1235, 0.0972, 0.3746], ["Se", "4a", 0.2921, 0.4174, 0.897], ["Se", "4a", 0.4575, 0.0797, 0.3828]], "relaxed_in": "r²SCAN+rVV10", "starting_structure": "a measured one from the Crystallography Open Database", "slab": {"atoms": 36, "thickness_A": 15.8, "surface_cell": {"a": 7.22, "b": 7.94, "gamma": 89.0}}}, "ground_state": {"method": "r²SCAN+rVV10", "program": "dft", "energy_above_hull_meV_per_atom": 0, "magnetic_order": "none"}, "notes_on_the_results": {"notes": ["Relaxing moves Sn atoms by up to 1.0 Å, so the values are of a face that has rearranged, and may no longer end as it was cut.", "Another cut of this face gives 0.49 J/m², as the mean of its two sides."]}, "run_times": {"this_property": ["The learned potential PET-OMat, first guess at the structure, which DFT may not use (12 atoms): 10 s on 4 vCPUs (Intel Xeon).", "The learned potential PET-OMat, screening and relaxations of candidate slabs, 6 runs (at most 128 atoms): from 67 s (1 face) to 5.7 min (14 faces) on 16 vCPUs (AMD EPYC), summing to 12 min.", "r²SCAN+rVV10 single point, 37 runs: from 9 s (24 atoms, 24 k-points) to 4.2 min (72 atoms, 35 k-points, cell with vacuum) on 16 vCPUs, summing to 45 min.", "r²SCAN+rVV10 single point, 9 runs: from 17 s (12 atoms, 45 k-points) to 45 s (24 atoms, 30 k-points) on 4 vCPUs, summing to 3.5 min.", "r²SCAN+rVV10 relaxation in a fixed cell, 4 runs (9 k-points, cell with vacuum): from 26 s (24 atoms, 6 steps) to 61 s (36 atoms, 10 steps) on 16 vCPUs (AMD EPYC), summing to 2.5 min.", "r²SCAN+rVV10 single point with band energies, 2 runs (36 atoms, 9 k-points, bands at 20 k-points, cell with vacuum): 42 to 43 s each on 16 vCPUs (AMD EPYC).", "r²SCAN+rVV10 single point with band energies, 2 runs (12 atoms, bands at 1 k-point): 13 s (3×3×3 k-mesh) and 15 s (36 k-points) on 4 vCPUs (AMD EPYC).", "HSE06 single point, 3 runs: from 23 s (12 atoms, 36 k-points) to 36 s (24 atoms, 4 k-points, cell with vacuum) on 16 vCPUs (AMD EPYC), summing to 89 s.", "Together these used 17 vCPU-hours.", "These runs were for 13 cuts of its faces together."]}}